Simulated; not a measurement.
{"formula": "La2Pd5Ge", "space_group": "I4mm", "property": "plasma frequency and Fermi velocity", "method": {"name": "r²SCAN", "program": "The DFT code and BoltzTraP2 26.3.1", "known_error": "In our tests on 28 metals, its plasma frequencies missed the measured ones by 13% in the median and were mostly too high, most of all in the magnets Fe and FeSn, at 1.7 and 2.6 times the measured."}, "notes": ["BoltzTraP2 interpolated the bands from 126 irreducible k-points. The sums over the Fermi surface are at 300 K, without spin–orbit coupling. The plasma frequency is Drude's, unscreened. All electrons are taken to have one mean free path λ, which isn't calculated. Correlations that make electrons heavier are left out."], "caution": "Some of these results are doubtful; see the notes after them.", "structure": {"cell": {"a": 6.157, "c": 8.559}, "sites": [["La", "4b", 0, 0.5, 0], ["Pd", "2a", 0, 0, -0.0017], ["Pd", "8c", 0.222, 0.222, 0.7454], ["Ge", "2a", 0, 0, 0.3059]], "relaxed_in": "r²SCAN", "starting_structure": "a calculated one from the Alexandria database"}, "values": {"plasma_frequency_eV": 1.29, "rms_fermi_velocity_1e5_m_per_s": 3.07, "resistivity_times_mean_free_path_1e-16_ohm_m2": 120, "lowest_plasma_frequency_eV": 1.22, "highest_plasma_frequency_eV": 1.33, "resistivity_times_mean_free_path_along_best_axis_1e-16_ohm_m2": 117, "resistivity_times_mean_free_path_along_worst_axis_1e-16_ohm_m2": 125}, "ground_state": {"method": "r²SCAN", "program": "dft", "energy_above_hull_meV_per_atom": 88, "magnetic_order": "none"}, "notes_on_the_results": {"notes": ["The plasma frequency is 1.33 eV in the ab plane and 1.22 along c, with a root mean square of 1.29. On their own k-mesh, these sums have 0.14 states per eV and atom at the Fermi level.", "The resistivity times λ is 117 × 10⁻¹⁶ Ω m² in the ab plane and 125 along c, with a harmonic mean of 120.", "In this method it has few carriers, whose number rests on a slight overlap of the bands, so these figures are only rough."]}, "run_times": {"this_property": ["r²SCAN single point with band energies, 2 runs (8 atoms, 7×7×7 k-mesh): 35 s (bands at 59 k-points) and 52 s (bands at 126 k-points) on 4 vCPUs (Intel Xeon).", "r²SCAN single point with band energies (8 atoms, 7×7×7 k-mesh, bands at 320 k-points): 57 s on 16 vCPUs (Intel Xeon).", "BoltzTraP2, band interpolation and Boltzmann transport, 2 runs (8 atoms, 4 bands): 3 s (59 irreducible k-points) and 4 s (126 irreducible k-points) on 4 vCPUs (AMD EPYC).", "Together these used 21 vCPU-minutes."]}}